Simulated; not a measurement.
{"formula": "Rb2PuZrTe4", "space_group": "P2/m", "property": "relaxed structure and formation energy", "method": {"name": "r²SCAN+rVV10", "program": "dft", "known_error": "On compounds of Pa to Cm in our tests, with or without rVV10, it missed over 50 measured formation enthalpies by 0.07 to 0.08 eV per atom and 147 volumes by 2.2% on average."}, "notes": ["A learned potential took the relaxation's first steps, and DFT finished it. No distortion of lower symmetry was looked for, except any that an order of spins or orbitals brings, so the crystal may be unstable against one.", "The values with spin–orbit coupling rest on a further run, with no atom moved and the spins started along c. All the others leave it out. With Pa to Cm we haven't tested the coupling's effect on the formation energy against measurement, and it can differ much between functionals and between programs.", "The hull is built from a list of measured and predicted phases of these elements, in the same method. Most of those were relaxed by a learned potential and then loosely by DFT, which in a few left the potential's cell as it was.", "In our tests the cohesive energies of 22 transition metals missed by 0.4 eV per atom on average, and a compound carries its elements' errors in proportion.", "In our tests the cohesive energies of Th to Cm missed by up to 1 eV per atom.", "The density takes Pu's mass number as 244.", "The states at the Fermi level are averaged over about 0.1 eV.", "A label such as Rb1 counts that element's sites, in the structure's order.", "The formation energy is relative to bcc Rb, distorted δ-Pu (not its usual form, antiferromagnetic in r²SCAN+rVV10, unlike the real metal), ω-Zr (lower in r²SCAN+rVV10 than its usual form) and trigonal Te.", "Our list of phases has no other structure of this formula, so none was compared.", "A partly filled 5f shell has several states in r²SCAN, and a calculation can end in one that is up to 0.1 eV per atom above the lowest, with another gap and another ranking of the magnetic orders. In our tests, r²SCAN's volumes for metals with moments on plutonium ran from 6% too small to 10% too large.", "The moments on plutonium are the spins alone, without the orbital moment, which opposes the spin and is usually as large or larger. The real moments on plutonium, and their order, may be quite different, and in many such metals they vanish. With five 5f electrons plutonium's real moment is about 1 μB at most, and with six it is zero, so a larger spin here doesn't mean a larger real moment.", "Plutonium has no stable isotope, so this crystal is radioactive.", "DFT can miss strong correlation in the 5f bands of plutonium, so the real states at the Fermi level may be quite different.", "r²SCAN+rVV10 can give a metal moments that are too large, or that the real one lacks, and can choose the wrong order."], "caution": "Some of these results are doubtful; see the notes after them.", "values": {"formation_energy_eV_per_atom": -1.295, "energy_above_hull_meV_per_atom": 24, "cohesive_energy_eV_per_atom": 3.96, "band_gap_eV": 0.0, "states_at_fermi_level_per_eV_per_atom": 0.48, "unenhanced_sommerfeld_coefficient_mJ_per_K2_per_mol_of_atoms": 1.13, "density_g_per_cm3": 5.93, "volume_Å3_per_atom": 35.58, "magnetic_order": "ferromagnetic", "kind_of_order_is_decided_in_this_method": false, "net_moment_μB_per_formula_unit": 6.0, "formation_energy_with_spin_orbit_eV_per_atom": -1.277, "band_gap_with_spin_orbit_eV": 0.0, "states_at_fermi_level_with_spin_orbit_per_eV_per_atom": 0.52, "dimensions_of_bonding": 3, "is_polar": false, "nearest_neighbours_Å": {"Zr–Te": 2.97, "Pu–Te": 3.13, "Rb–Te": 3.53}, "neighbours": {"Rb1": "6 Te at 3.66 Å [RbTe₆ octahedron, angles 74 to 106°]", "Rb2": "6 Te at 3.53 Å", "Pu": "6 Te (4 at 3.13 and 2 at 3.14 Å) [PuTe₆ octahedron, angles 85 to 95°]", "Zr": "6 Te (2 at 2.97 and 4 at 3.00 Å) [ZrTe₆ octahedron, angles 86 to 94°]", "Te1": "1 Zr at 2.97 Å, 2 Pu at 3.13 Å and 3 Rb (2 at 3.53 and 1 at 3.66 Å)", "Te2": "2 Zr at 3.00 Å, 1 Pu at 3.14 Å and 3 Rb (1 at 3.53 and 2 at 3.66 Å)"}, "lowest_mixture_of_other_formulas": [{"formula": "RbPuTe2", "space_group": "R-3m", "share_of_atoms": 0.5, "formation_energy_eV_per_atom": -1.453, "structure_is_by_analogy": true}, {"formula": "RbZr6Te8", "space_group": "P-3", "share_of_atoms": 0.208, "formation_energy_eV_per_atom": -1.127, "structure_is_by_analogy": true}, {"formula": "Rb2ZrTe3", "space_group": "P2_1/c", "share_of_atoms": 0.167, "formation_energy_eV_per_atom": -1.218, "structure_is_from": "the Materials Project"}, {"formula": "Rb4ZrTe4", "space_group": "P4_2/nmc", "share_of_atoms": 0.125, "formation_energy_eV_per_atom": -1.233, "structure_is_from": "Alexandria"}], "energy_above_that_mixture_meV_per_atom": 24}, "structure": {"cell": {"a": 7.624, "b": 4.386, "c": 8.874, "beta": 106.39}, "sites": [["Rb", "1a", 0, 0, 0], ["Rb", "1e", 0.5, 0.5, 0], ["Pu", "1f", 0, 0.5, 0.5], ["Zr", "1g", 0.5, 0, 0.5], ["Te", "2m", 0.2517, 0, 0.7047], ["Te", "2n", 0.2827, 0.5, 0.3027]], "relaxed_in": "r²SCAN+rVV10", "before_relaxation": {"source": "a calculated one from the Alexandria database", "space_group": "P2/m", "cell": {"a": 7.68, "b": 4.411, "c": 8.96, "beta": 106.34}, "sites": [["Rb", "1a", 0, 0, 0], ["Rb", "1e", 0.5, 0.5, 0], ["Pu", "1f", 0, 0.5, 0.5], ["Zr", "1g", 0.5, 0, 0.5], ["Te", "2m", 0.2495, 0, 0.7002], ["Te", "2n", 0.283, 0.5, 0.3052]]}}, "notes_on_the_results": {"notes": ["Through its 6 Te, Pu shares edges with 2 Pu and 4 Zr. Through its 6 Te, Zr shares edges with 4 Pu and 2 Zr. That count leaves out Rb.", "The magnetic order is undecided, since the lowest states are too close to rank with confidence."]}, "run_times": {"relaxation_and_ground_state": ["The learned potential PET-OMat, first guess at the structure, which DFT may not use (8 atoms): 8 s on 4 vCPUs (AMD EPYC).", "r²SCAN+rVV10 single point (8 atoms, 36 k-points, spin-polarised): 2.0 min on 4 vCPUs (Intel Xeon).", "r²SCAN+rVV10 single point, 14 runs (spin-polarised, light settings): from 32 s (8 atoms, 160 k-points) to 7.4 min (32 atoms, 48 k-points) on 16 vCPUs (Intel Xeon), summing to 31 min.", "r²SCAN+rVV10 single point (32 atoms, 48 k-points, spin-polarised, light settings): 21 min on 32 vCPUs (Intel Xeon).", "r²SCAN+rVV10 relaxation, 4 runs (spin-polarised): from 3.8 min (8 atoms, 140 k-points, 8 steps) to 9.0 min (16 atoms, 160 k-points, 3 steps) on 16 vCPUs (Intel Xeon), summing to 25 min.", "r²SCAN+rVV10 single point, with its SCF unconverged (32 atoms, 48 k-points, spin-polarised, light settings): 15 min on 16 vCPUs (Intel Xeon).", "r²SCAN+rVV10 single point with band energies, 3 runs (8 atoms, 320 k-points, spin-polarised): from 1.8 min (bands at 25 k-points) to 4.0 min (bands at 251 k-points) on 16 vCPUs (Intel Xeon), summing to 8.4 min.", "r²SCAN+rVV10 single point with density of states (8 atoms, 72 k-points, 576-point k-mesh for the density of states, spin-polarised): 68 s on 16 vCPUs (Intel Xeon).", "r²SCAN+rVV10+SOC single point with density of states (8 atoms, 72 k-points, 576-point k-mesh for the density of states): 8.2 min on 16 vCPUs (Intel Xeon).", "Together these used 35 vCPU-hours."]}}